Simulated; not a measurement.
{"formula": "Pd2ZrSn", "space_group": "Fm-3m", "property": "relaxed structure and ground state", "method": {"name": "PBE", "program": "dft", "in_general": "The crystal is relaxed with density functional theory in a plane-wave PAW code, using PBE, a GGA functional, with spin. DFT starts from a learned potential's guess (PET-MAD or PET-OMat) where that lies near the starting structure, and from the starting structure too where the guess goes far. A few collinear magnetic orders are tried wherever a moment survives, and the relaxation keeps the starting symmetry unless such an order lowers it. All this is at 0 K, for perfectly ordered crystals, without zero-point energy, spin–orbit coupling, a Hubbard U or long-range dispersion forces."}, "structure": {"cell": {"a": 6.637}, "sites": [["Pd", "8c", 0.25, 0.25, 0.25], ["Zr", "4a", 0, 0, 0], ["Sn", "4b", 0.5, 0.5, 0.5]], "relaxed_in": "PBE", "starting_structure": "a calculated one from the Materials Cloud three-dimensional crystals database, as copied in the data set Massive Atomic Diversity", "before_relaxation": {"space_group": "Fm-3m", "cell": {"a": 6.542}, "sites": [["Pd", "8c", 0.25, 0.25, 0.25], ["Zr", "4a", 0, 0, 0], ["Sn", "4b", 0.5, 0.5, 0.5]]}}, "values": {"volume_Å3_per_atom": 18.27, "density_g_per_cm3": 9.61, "formation_energy_eV_per_atom": -0.727, "band_gap_eV": 0.0, "magnetic_order": "none"}, "notes_on_the_results": {"notes": ["Relaxed Pd₂ZrSn: space group Fm-3m, 4 atoms in the primitive cell, 18.27 Å³ per atom, 9.61 g/cm³", "Neighbours: Pd has 4 Sn at 2.87 Å, 4 Zr at 2.87 Å and 6 Pd at 3.32 Å. Zr has 8 Pd at 2.87 Å and 6 Sn at 3.32 Å. Sn has 8 Pd at 2.87 Å and 6 Zr at 3.32 Å.", "Formation energy: −0.727 eV per atom, from fcc Pd (space group Fm-3m), hcp Zr (space group P6_3/mmc) and grey Sn (space group Fd-3m).", "Magnetism: no moments. No lower state came from starting with parallel or opposed spins.", "Band gap (PBE): none, so it is a metal. The density of states at the Fermi level, averaged over about 0.1 eV, is 0.45 per eV per atom."]}, "run_times": {"this_calculation": ["PBE single point, 8 runs: from 3 s (4 atoms, 5×5×5 k-mesh, spin-polarised) to 7 s (8 atoms, 256 k-points, spin-polarised, light settings) on 4 vCPUs (AMD EPYC), summing to 34 s.", "PBE relaxation, 2 runs (4 atoms): 4 s (8×8×8 k-mesh, 5 steps) and 8 s (14×14×14 k-mesh, 4 steps) on 4 vCPUs (AMD EPYC).", "PBE single point with band energies (4 atoms, 9×9×9 k-mesh, bands at 108 k-points): 5 s on 4 vCPUs (AMD EPYC).", "Together these used 3.4 vCPU-minutes."]}}